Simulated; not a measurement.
{"formula": "C7H3Cl2NO", "space_group": "P-1", "property": "effective masses", "method": {"name": "r²SCAN+rVV10 without spin–orbit coupling or phonons, as the bare bands' conductivity masses, averaged over each edge's carriers at 300 K", "program": "The DFT code and BoltzTraP2 26.3.1"}, "notes": ["A carrier's mass is the harmonic mean over directions.", "The distance to the next band is the least at one k-point, among the states within 0.1 eV of the edge.", "Values are capped at 50 mₑ. A heavier mass is only rough, and the interpolation's noise can make it far too light.", "Coordinates of k are in the reciprocal axes of the conventional cell.", "The remaining notes are on the crystal's structure and ground state.", "In a crystal of molecules, the gap in r²SCAN+rVV10 was typically 35 to 45% narrower than by G₀W₀ in our tests."], "caution": "Some of these results are doubtful; see the notes after them.", "structure": {"cell": {"a": 7.139, "b": 8.918, "c": 12.017, "alpha": 78.49, "beta": 75, "gamma": 73.76}, "sites": [["C", "2i", 0.1144, 0.2554, 0.143], ["C", "2i", 0.1445, 0.4057, 0.1215], ["C", "2i", 0.1758, 0.0005, 0.0773], ["C", "2i", 0.1997, 0.1566, 0.0569], ["C", "2i", 0.235, 0.1707, 0.435], ["C", "2i", 0.2428, 0.0112, 0.4577], ["C", "2i", 0.2484, 0.4092, 0.4997], ["C", "2i", 0.2498, 0.2468, 0.5222], ["C", "2i", 0.2524, 0.465, 0.0142], ["C", "2i", 0.2636, 0.9233, 0.5667], ["C", "2i", 0.2745, 0.1623, 0.631], ["C", "2i", 0.2828, 0.0031, 0.6516], ["C", "2i", 0.3101, 0.2111, 0.9494], ["C", "2i", 0.3325, 0.3635, 0.9285], ["H", "2i", 0.0236, 0.2165, 0.225], ["H", "2i", 0.2218, 0.2351, 0.3499], ["H", "2i", 0.2173, 0.6761, 0.0508], ["H", "2i", 0.2572, 0.7193, 0.5316], ["H", "2i", 0.2909, 0.2207, 0.6974], ["H", "2i", 0.3763, 0.1345, 0.8829], ["O", "2i", 0.2672, 0.7713, 0.5945], ["O", "2i", 0.2815, 0.609, 0.9886], ["N", "2i", 0.16, 0.872, 0.0932], ["N", "2i", 0.2485, 0.5413, 0.4834], ["Cl", "2i", 0.0477, 0.5265, 0.229], ["Cl", "2i", 0.2351, 0.9128, 0.3496], ["Cl", "2i", 0.324, 0.8938, 0.7822], ["Cl", "2i", 0.4597, 0.4339, 0.7948]], "relaxed_in": "r²SCAN+rVV10", "starting_structure": "a measured one from the Crystallography Open Database"}, "values": {"electron_mass_mₑ": 2.5, "electron_masses_by_direction_mₑ": {"at 9° from the normal to the ac plane": 1.1, "at 5° from a": 4.5, "normal to the ab plane": "over 50"}, "electron_density_of_states_mass_mₑ": 3.8, "effective_density_of_conduction_states_at_300_K_per_cm3": 1.9e+20, "conduction_bottom_at": "Γ", "distance_to_the_next_conduction_band_eV": 0.03, "hole_mass_mₑ": 8.5, "hole_masses_by_direction_mₑ": {"at 4° from a": 3.8, "at 9° from the normal to the ac plane": 11, "normal to the ab plane": "over 50"}, "hole_density_of_states_mass_mₑ": 7.9, "effective_density_of_valence_states_at_300_K_per_cm3": 5.6e+20, "valence_top_at": "zone-boundary point k = (0.5, 0, 0)", "distance_to_the_next_valence_band_eV": 0.13}, "ground_state": {"method": "r²SCAN+rVV10", "program": "dft", "energy_above_hull_meV_per_atom": 298, "magnetic_order": "none"}, "notes_on_the_results": {"notes": ["Electrons, whose edge lies at Γ: 1.05 mₑ at 9° from the normal to the ac plane, 4.45 at 5° from a and 790 normal to the ab plane, with a harmonic mean of 2.54. Their density-of-states mass, with all bands and valleys, is 3.80 mₑ. At the edge's own wavevector, the next band lies 0.12 eV higher. Among the states within 0.1 eV of the edge, that vertical distance falls to about 0.03 eV.", "Holes, whose edge lies at the zone-boundary point k = (0.5, 0, 0): 3.83 mₑ at 4° from a, 10.8 at 9° from the normal to the ac plane and 13000 normal to the ab plane, with a harmonic mean of 8.48. Their density-of-states mass, with all bands and valleys, is 7.89 mₑ. At the edge's own wavevector, the next band lies 0.16 eV lower. Among the states within 0.1 eV of the edge, that vertical distance falls to about 0.13 eV.", "The remaining notes are on the crystal's structure and ground state.", "Its volume ends 5% smaller than in the measured structure from which it began. The calculation leaves out thermal and zero-point expansion."], "on_the_method": {"known_error": "We have no test on crystals of molecules or on bands as narrow as its holes', whose masses depend strongly on the functional, and whose real carriers often hop as small polarons."}}, "run_times": {"this_property": ["r²SCAN+rVV10 single point with band energies, 6 runs (56 atoms, 18 k-points): from 12 s (bands at 2 k-points) to 2.4 min (bands at 173 k-points) on 16 vCPUs, summing to 7.6 min.", "BoltzTraP2, band interpolation and Boltzmann transport (56 atoms, 9 bands, 479 irreducible k-points): 5 s on 4 vCPUs (AMD EPYC).", "Together these used 2.0 vCPU-hours."]}}